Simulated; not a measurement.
{"step": "Ge• + HCl → Ge–Cl + H", "site": "a dangling bond on Ge, backed by three Ge", "place": "0.7 Å into the Ge from interface 1, Ge(001) under SiO₂", "stack": "SiO₂ on Ge(001)", "series": ["a molecule that passivates one dangling bond and frees an H atom (at H97, a dangling bond on Ge, backed by three Ge) in a stack of SiO₂ on Ge(001), by the molecule", "the step X• + HCl → X–Cl + H (X is the site's own atom), at the dangling bonds in a stack of SiO₂ on Ge(001)"], "model": "The clean cell has 201 atoms and is 11.4 × 11.4 Å in the plane. It repeats 17 Å of Ge and 12 Å of amorphous SiO₂, with no vacuum. In the plane the Ge has r²SCAN's lattice constant (a = 5.677 Å). The film is one small, fully bonded network of about 2.2 g/cm³, which stands in for the glass. The channel's atoms with one, two and three bonds to O number 2, 5 and 0 at interface 1, and 2, 6 and 0 at interface 2. The cell is one of 48 networks that were annealed by switching bonds under a model of springs, with four H atoms on chosen sorts of site. The learned potential PET-MAD relaxed the lowest, and r²SCAN chose among eight for a low energy, a clean gap, a small field in the channel and a usual density. The cell was aged until 47 anneals and pushes with PET-MAD proposed nothing that r²SCAN put 0.01 eV lower. r²SCAN then relaxed its atoms and its period. A real interface has many local structures, and this is only one.", "method": "Plane-wave PAW DFT in our DFT code, with waves that fade out about a cutoff of 510 eV and end at 561, the one k-point (¼, ¼, ¼) and 0.01 eV of Gaussian smearing. A model of springs sketched routes for this step, with its possible partners and the sides from which they meet. A learned potential followed those, and proposed 4 routes. The meta-GGA r²SCAN took a single point at each one's top, and relaxed the ends of each, with all atoms free in a fixed lattice. It ran a climbing-image nudged elastic band of five inner images on 1 of them. The values in the screened hybrid HSE06, the double range-separated hybrid HISS, the long-range corrected hybrid LC-ωPBE, r²SCAN+rVV10 and the GGA RPBE are single points on r²SCAN's structures. The periodic images of each stage's fitted dipole are removed by this study's own model of layered dielectrics. Every functional's start, top and end were solved with a search for lower electronic states. This is one step at one site of one model, and another mechanism can be lower. The energies have no vibrations, tunnelling or temperature.", "known_errors": "Against 10 measured activation energies of H₂'s reaction with dangling bonds and of the H's loss, with zero-point terms, HSE06 was 0.35 eV off on average (16% of their size). That missed our marks, but beat predicting no change between like cases. The others' mean misses were: HISS 0.36 eV (17%), r²SCAN 0.39 eV (18%). At the Si and Ge of a channel, its barriers counted from H₂ in the gas were on average 0.33 eV too low (21%), and its energies to free an H atom 0.48 eV too high (18%). Some of the measured barriers count from H₂ dissolved in the oxide, which could move that first error by 0.1 eV (6%) either way. Those are all in Si, SiGe, SiC or SiO₂, and no other material's, passivant's or step's energy was checked. In 162 cases drawn at random, a wider search from another seed found a top over 0.1 eV lower in r²SCAN for 11, by up to 1.05 eV (65% of its barrier). In 124 cases, VASP's r²SCAN barrier on the same structures differed by 0.01 eV on average (0.9%). A site alone was relaxed once from the clean stack's structure, with no search for lower forms. ", "notes": ["In r²SCAN the H that is given off ends bonded to Ge92, and not as a free atom.", "In r²SCAN the program warned that an end may lie above its minimum, which would make the barrier from it too low.", "The hybrids' values are single points on r²SCAN's path.", "In r²SCAN another route's start, with the reactants placed otherwise, lies 0.66 eV under this one's, so the barrier from there is that much higher.", "In HSE06, HISS, LC-ωPBE, r²SCAN, r²SCAN+rVV10 and RPBE the top has a hole in the stack's own bands, or on atoms further from the site. Its energy then may depend on this thin cell, so no barrier or reaction energy uses it."], "conventions": "The reaction energy is the end's less the start's. Each is this route's own local minimum, with the reactants or the products side by side, and their lowest form can lie well under it. Atoms keep their numbers in the clean stack, but for added ones and the site's own H, which follow those, and z runs across the layers. Each near atom is given in one periodic image, so a bond may cross the cell's edge. An IAO charge is an atom's charge in our DFT code's intrinsic atomic orbitals.", "bonds_in_r²SCAN": {"broken": ["Cl202–H203"], "formed": ["Ge92–Cl202", "Ge92–H203"]}, "reaction_energy_eV": {"HSE06": -0.23, "HISS": -0.11, "LC-ωPBE": 0.09, "r²SCAN": -0.37, "r²SCAN+rVV10": -0.37, "RPBE": -0.47}, "eV over the neutral dangling bond alone and HCl in the gas": {"start": {"HSE06": 0.9, "HISS": 0.84, "LC-ωPBE": 0.84, "r²SCAN": 0.62, "r²SCAN+rVV10": 0.3, "RPBE": 1.45}, "end": {"HSE06": 0.67, "HISS": 0.73, "LC-ωPBE": 0.94, "r²SCAN": 0.25, "r²SCAN+rVV10": -0.07, "RPBE": 0.97}}, "eV over the neutral passivated site alone and a free H atom": {"start": {"HSE06": -0.72, "HISS": -0.63, "LC-ωPBE": -0.49, "r²SCAN": -0.89, "r²SCAN+rVV10": -0.98, "RPBE": -0.77}, "end": {"HSE06": -0.95, "HISS": -0.73, "LC-ωPBE": -0.4, "r²SCAN": -1.26, "r²SCAN+rVV10": -1.35, "RPBE": -1.25}}, "reaction_energy_between_the_separated_parts_eV": {"HSE06": 1.62, "HISS": 1.46, "LC-ωPBE": 1.33, "r²SCAN": 1.51, "r²SCAN+rVV10": 1.28, "RPBE": 2.22}, "agreement_of_the_functionals": {"all_give_the_reaction_energy_one_sign": false}, "paths": {"r²SCAN": {"distance_along_it_angstrom": [0.0, 0.65, 1.42, 2.1, 3.18, 3.89, 4.81], "uncorrected_energy_eV": [0.0, 0.09, 0.16, 0.33, -0.41, -0.4, -0.37], "lengths_angstrom": {"Ge92–Cl202": [2.84, 3.0, 3.1, 3.08, 3.1, 2.86, 2.28], "Ge92–H203": [3.07, 2.64, 1.98, 1.67, 1.51, 1.52, 1.53], "Cl202–H203": [1.31, 1.28, 1.34, 1.62, 2.59, 2.79, 2.79]}}}, "hydrogen's_vibrations_in_r²SCAN": {"moving_atoms_with_all_others_held": ["H203"], "harmonic_modes_per_cm": {"start": [512, 706, 2445], "top": ["390i", 689, 1244], "end": [463, 773, 2060]}, "zero_point_energy_to_add_eV": {"barrier": {"H": -0.107, "D": -0.076}, "reverse_barrier": {"H": -0.084, "D": -0.06}, "reaction_energy": {"H": -0.023, "D": -0.016}}}, "electrons_in_HSE06": {"gap of Ge, eV": 0.67, "start": {"iao_charges": {"Cl202": -0.11, "H203": 0.23, "Ge92": 0.04}, "hirshfeld_spins": {"Ge92": 0.46, "Ge83": 0.1, "Cl202": 0.08}, "localised orbitals over the valence edge of Ge": [{"eV": -0.42, "spin": "up", "filling": 1.0, "largest_shares": {"Ge92": 0.31, "Ge83": 0.09, "Cl202": 0.06, "Ge75": 0.05}}, {"eV": 0.7, "spin": "down", "filling": 0.0, "largest_shares": {"Ge92": 0.27, "Ge83": 0.08, "Ge91": 0.05, "Cl202": 0.05}}]}, "top": {"iao_charges": {"Cl202": -0.28, "H203": 0.1, "Ge92": -0.04}, "hirshfeld_spins": {"Ge85": 0.05, "Ge95": 0.03, "Ge92": 0.03, "Ge69": 0.03}}, "end": {"iao_charges": {"Cl202": -0.3, "H203": -0.02, "Ge92": 0.24}, "hirshfeld_spins": {"Ge83": 0.23, "Cl202": 0.07, "Ge92": 0.07, "Ge86": 0.05}, "localised orbitals over the valence edge of Ge": [{"eV": 0.18, "spin": "down", "filling": 0.0, "largest_shares": {"Ge83": 0.2, "Ge92": 0.06, "Cl202": 0.05, "Ge89": 0.05}}]}}, "ends_in_r²SCAN": {"start": [{"atom": "Cl202", "bonds_angstrom": {"H203": 1.309}}, {"atom": "H203", "bonds_angstrom": {"Cl202": 1.309}}, {"atom": "Ge92", "bonds_angstrom": {"Ge83": 2.453, "Ge84": 2.462, "Ge91": 2.518}, "bond_angles_degrees": [103.7, 105.2, 108.7]}], "end": [{"atom": "Cl202", "bonds_angstrom": {"Ge92": 2.283}}, {"atom": "H203", "bonds_angstrom": {"Ge92": 1.53}}, {"atom": "Ge92", "bonds_angstrom": {"H203": 1.53, "Cl202": 2.283, "Ge91": 2.505, "Ge84": 2.509, "Ge83": 2.708}}]}, "near_atoms_in_r²SCAN_angstrom": {"start": {"H203": [0.64, -0.06, 1.22], "Cl202": [0.4, -1.19, 0.59], "Ge92": [-0.72, 0.37, -1.5], "O196": [1.12, 1.25, 2.14], "Ge84": [1.16, -0.58, -2.77], "O136": [2.89, 0.66, 0.33], "O166": [-2.18, -0.75, 2.14], "Si109": [2.26, 1.89, 1.15], "Ge91": [-2.55, -1.35, -1.63], "O195": [1.65, 2.92, 0.06], "Ge95": [2.51, -2.23, -1.51], "Si114": [0.45, 0.83, 3.58], "Si129": [-2.83, -2.02, 1.36], "O157": [-1.76, -3.17, 0.98], "O177": [0.43, -0.79, 3.71], "O201": [-1.09, 1.3, 3.47], "Ge83": [-1.62, 2.28, -2.74], "O175": [3.5, -1.82, -0.07], "O180": [-3.21, 1.67, 2.03], "O152": [1.37, -3.47, -0.96], "O139": [0.6, -3.79, 1.89], "O144": [2.61, -2.37, 2.62], "O137": [-3.08, 3.82, 0.42], "Ge89": [-3.32, 3.4, -1.31]}, "top, those over 0.1 Å from the start": {"H203": [0.0, 0.0, 0.0], "Cl202": [0.68, -1.35, 0.58], "Ge92": [-0.74, 0.54, -1.4], "Ge84": [1.05, -0.51, -2.77], "Ge91": [-2.51, -1.26, -1.61], "Ge95": [2.31, -2.09, -1.3], "O152": [1.53, -3.67, -1.05]}, "end, those over 0.1 Å from the start": {"H203": [-0.76, 1.3, -0.11], "Cl202": [0.27, -1.26, 0.31], "Ge92": [-0.65, 0.21, -1.18], "O136": [2.85, 0.56, 0.31], "O157": [-1.89, -3.28, 1.08], "Ge83": [-1.55, 2.19, -2.79], "O152": [1.57, -3.67, -1.07], "O139": [0.58, -3.66, 1.81], "O137": [-3.0, 3.77, 0.39], "Ge89": [-3.24, 3.34, -1.32]}}, "run_times": ["r²SCAN relaxation in our DFT code (201 atoms): 65 s on 16 vCPUs (AMD EPYC).", "r²SCAN single point with a search for lower states in our DFT code, 6 runs (200 to 202 atoms): 143 to 494 s each on 16 vCPUs (AMD EPYC, Intel Xeon).", "sketches of the reaction's routes from a model of springs: 3 s on 2 vCPUs (AMD EPYC).", "searches for saddles and their ends with a learned potential, and not DFT (202 atoms): 116 s on one shared H100.", "r²SCAN single point in our DFT code, 4 runs (202 atoms): 126 to 491 s each on 16 vCPUs (AMD EPYC, Intel Xeon).", "r²SCAN relaxation of a reaction's end in our DFT code, 10 runs (200 to 202 atoms): 289 to 684 s each on 16 vCPUs (AMD EPYC, Intel Xeon, Intel Xeon Platinum 8488C).", "r²SCAN elastic band in our DFT code (202 atoms): 1,923 s on 32 vCPUs (AMD EPYC).", "HSE06 single point with a search for lower states in our DFT code, 5 runs (200 to 202 atoms): 830 to 2,268 s each on 32 vCPUs (AMD EPYC, Intel Xeon).", "HSE06 single point with a search for lower states in our DFT code (201 atoms): 45 s on one H100.", "HISS single point with a search for lower states in our DFT code, 5 runs (200 to 202 atoms): 798 to 2,745 s each on 32 vCPUs (AMD EPYC, Intel Xeon).", "HISS single point with a search for lower states in our DFT code (201 atoms): 56 s on one H100.", "RPBE single point with a search for lower states in our DFT code, 6 runs (200 to 202 atoms): 133 to 930 s each on 16 vCPUs (AMD EPYC, Intel Xeon).", "r²SCAN+rVV10 single point with a search for lower states in our DFT code, 6 runs (200 to 202 atoms): 274 to 422 s each on 16 vCPUs (AMD EPYC, AMD EPYC 9755, Intel Xeon).", "LC-ωPBE single point with a search for lower states in our DFT code, 5 runs (200 to 202 atoms): 2,094 to 4,054 s each on 32 vCPUs (AMD EPYC).", "LC-ωPBE single point with a search for lower states in our DFT code (201 atoms): 77 s on one H100.", "r²SCAN displacements of hydrogen in our DFT code, 3 runs (202 atoms): 428 to 915 s each on 16 vCPUs (AMD EPYC, Intel Xeon)."]}